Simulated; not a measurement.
{"formula": "LiCu5I6", "space_group": "P3m1", "property": "electric field gradients and quadrupole couplings", "method": {"name": "r²SCAN+rVV10", "program": "dft", "known_error": "In our tests on 74 crystals, 83 quadrupole couplings of various elements lay typically 10% from the measured ones, and within 25% four times in five, though small ones can be far off."}, "notes": ["The gradients are for atoms at rest. Vzz is the tensor's principal value of largest size. A coupling is the size of eQVzz/h, for the isotope's tabulated quadrupole moment Q (Stone, IAEA, INDC(NDS)-0833, 2021). A site's number counts its element's sites in the structure's order.", "Spin–orbit coupling is left out, which can move the gradients at and beside I. In our tests it moved some heavy elements' by next to nothing, and Bi's in Bi₂Se₃ by over half.", "The remaining notes are on the crystal's structure and ground state.", "r²SCAN binds monovalent Cu in halides too weakly against divalent Cu and the metal, by 0.3 to 0.5 eV for each Cu atom in our tests against measurement. So it makes the real CuCl, CuBr and CuI unstable, and halides with less Cu too stable.", "r²SCAN+rVV10 puts Cu's and Ag's filled d levels too high, so such a compound's gap is typically 1 to 2 eV too narrow, and can close.", "With spin–orbit coupling a gap in r²SCAN+rVV10 is usually too narrow, so it needn't be nearer the real one than the gap without."], "values": {"sites": {"Li": {"Vzz_1e21_V_per_m2": 0.0}, "Cu1": {"Vzz_1e21_V_per_m2": -0.047, "asymmetry": 0.0, "Vzz_axis": "along c (towards a neighbouring I)", "isotope": "63Cu", "quadrupole_coupling_size_MHz": 0.249, "highest_NQR_line_MHz": 0.124}, "Cu2": {"Vzz_1e21_V_per_m2": -0.189, "asymmetry": 0.0, "Vzz_axis": "along c (towards a neighbouring I)", "isotope": "63Cu", "quadrupole_coupling_size_MHz": 1.0, "highest_NQR_line_MHz": 0.502}, "Cu3": {"Vzz_1e21_V_per_m2": -0.183, "asymmetry": 0.0, "Vzz_axis": "along c (towards a neighbouring I)", "isotope": "63Cu", "quadrupole_coupling_size_MHz": 0.971, "highest_NQR_line_MHz": 0.486}, "Cu4": {"Vzz_1e21_V_per_m2": -0.167, "asymmetry": 0.0, "Vzz_axis": "along c (towards a neighbouring I)", "isotope": "63Cu", "quadrupole_coupling_size_MHz": 0.889, "highest_NQR_line_MHz": 0.445}, "Cu5": {"Vzz_1e21_V_per_m2": -0.189, "asymmetry": 0.0, "Vzz_axis": "along c (towards a neighbouring I)", "isotope": "63Cu", "quadrupole_coupling_size_MHz": 1.01, "highest_NQR_line_MHz": 0.503}, "I1": {"Vzz_1e21_V_per_m2": -5.54, "asymmetry": 0.0, "isotope": "127I", "quadrupole_coupling_size_MHz": 92.2, "highest_NQR_line_MHz": 27.7}, "I2": {"Vzz_1e21_V_per_m2": 15.2, "asymmetry": 0.0, "isotope": "127I", "quadrupole_coupling_size_MHz": 254, "highest_NQR_line_MHz": 76.1}, "I3": {"Vzz_1e21_V_per_m2": 15.7, "asymmetry": 0.0, "isotope": "127I", "quadrupole_coupling_size_MHz": 261, "highest_NQR_line_MHz": 78.2}, "I4": {"Vzz_1e21_V_per_m2": 25.7, "asymmetry": 0.0, "isotope": "127I", "quadrupole_coupling_size_MHz": 427, "highest_NQR_line_MHz": 128}, "I5": {"Vzz_1e21_V_per_m2": 15.5, "asymmetry": 0.0, "isotope": "127I", "quadrupole_coupling_size_MHz": 258, "highest_NQR_line_MHz": 77.3}, "I6": {"Vzz_1e21_V_per_m2": 15.5, "asymmetry": 0.0, "isotope": "127I", "quadrupole_coupling_size_MHz": 259, "highest_NQR_line_MHz": 77.6}}}, "structure": {"cell": {"a": 4.158, "c": 21.471}, "sites": [["Li", "1a", 0, 0, 0], ["Cu", "1b", "1/3", "2/3", 0.0749], ["Cu", "1b", "1/3", "2/3", 0.4034], ["Cu", "1b", "1/3", "2/3", 0.7366], ["Cu", "1c", "2/3", "1/3", 0.3389], ["Cu", "1c", "2/3", "1/3", 0.6723], ["I", "1a", 0, 0, 0.1247], ["I", "1b", "1/3", "2/3", 0.2836], ["I", "1b", "1/3", "2/3", 0.6167], ["I", "1b", "1/3", "2/3", 0.9521], ["I", "1c", "2/3", "1/3", 0.4589], ["I", "1c", "2/3", "1/3", 0.7922]], "relaxed_in": "r²SCAN+rVV10", "starting_structure": "a calculated one, made by putting other elements into a structure from the Materials Project or the Crystallography Open Database and relaxing it with the learned potential PET-OMat"}, "ground_state": {"method": "r²SCAN+rVV10", "program": "dft", "energy_above_hull_meV_per_atom": 31, "magnetic_order": "none"}, "notes_on_the_results": {"notes": ["By Löwdin's projections, Cu2's d orbitals hold 9.90 electrons, and dxy + dx²−y² − (dxz + dyz)/2 − dz² is +0.03, with z along the axis of Vzz; Cu3's d orbitals hold 9.90 electrons, and dxy + dx²−y² − (dxz + dyz)/2 − dz² is +0.03, with z along the axis of Vzz; Cu5's d orbitals hold 9.90 electrons, and dxy + dx²−y² − (dxz + dyz)/2 − dz² is +0.03, with z along the axis of Vzz. These counts move charge from anions to cations, so they compare only between sites with like neighbours, and to about 0.03 electron. A positive imbalance makes Vzz more positive, but uneven p orbitals, which aren't counted, often outweigh it.", "At Li, Vzz is under 0.005 in size, and is counted as zero."]}, "run_times": {"this_property": ["r²SCAN+rVV10 single point with electric field gradients (12 atoms, 162 k-points): 67 s on 4 vCPUs (Intel Xeon).", "r²SCAN+rVV10 single point (12 atoms, 162 k-points): 64 s on 4 vCPUs (Intel Xeon).", "Together these used 8.7 vCPU-minutes."]}}